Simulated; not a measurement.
{"formula": "Rb2PtAs2", "space_group": "Cmcm", "property": "spin–orbit splittings at the band edges", "method": {"name": "r²SCAN with spin–orbit coupling", "program": "dft", "known_error": "In our tests on 11 semiconductors with no atom heavier than tellurium, r²SCAN's split-off energies were typically 5% under the measured ones (in Carrier and Wei, arXiv:cond-mat/0403409), while its gaps are usually too narrow, and its spin splittings have had only one test against measurement (Sakano et al., arXiv:1205.3005)."}, "notes": ["The bands, and so the gap, were made self-consistent with spin–orbit coupling, with no atom moved.", "The crystal has an inversion, which with time reversal keeps every level twofold, so no band's spins are split.", "Coordinates of k are in the reciprocal axes of the conventional cell."], "caution": "The crystal's structure or ground state is in some doubt; see the notes after the results.", "values": {"r²SCAN_gap_without_the_coupling_eV": 0.59, "r²SCAN_gap_with_the_coupling_eV": 0.6, "valence_top_at": "zone-boundary point k = (0, 1, 0)", "conduction_bottom_at": "near k = (0.53, 0.01, 0.3)", "valence_spin_splitting_meV": 0, "valence_spin_splitting_coefficient_α_eV_Å": 0, "conduction_spin_splitting_meV": 0, "conduction_spin_splitting_coefficient_α_eV_Å": 0}, "structure": {"cell": {"a": 6.592, "b": 14.595, "c": 6.214}, "sites": [["Rb", "4c", 0, 0.2048, 0.25], ["Rb", "4c", 0, 0.5848, 0.25], ["Pt", "4a", 0, 0, 0], ["As", "8g", 0.1837, 0.8937, 0.25]], "relaxed_in": "r²SCAN+rVV10", "starting_structure": "a calculated one from the Materials Project"}, "ground_state": {"method": "r²SCAN+rVV10", "program": "dft", "energy_above_hull_meV_per_atom": 0, "magnetic_order": "none"}, "notes_on_the_results": {"notes": ["Without the coupling, neither edge is a threefold level that lies clear of the other bands, so no split-off energy is given.", "The remaining notes are on the crystal's structure and ground state.", "An estimate puts this formula's other structure higher. It rests on a stored DFT result in the DFT code's r²SCAN, shifted by a fit to the scale of the DFT code's r²SCAN+rVV10. Only the shift depends on a structure that a learned potential relaxed.", "At its size, the gap in r²SCAN+rVV10 is typically 20 to 40% too narrow, by our tests, and can be under half the real one."]}, "run_times": {"this_property": ["r²SCAN single point, 2 runs (10 atoms): 9 s (36 k-points) and 12 s (128 k-points) on 4 vCPUs (AMD EPYC).", "r²SCAN single point with band energies (10 atoms, 96 k-points, bands at 97 k-points): 9 s on 16 vCPUs (AMD EPYC).", "r²SCAN single point with band energies, 3 runs (10 atoms, 96 k-points): from 12 s (bands at 10 k-points) to 21 s (bands at 52 k-points) on 4 vCPUs (AMD EPYC), summing to 53 s.", "r²SCAN+SOC single point with band energies (10 atoms, 48 k-points, with a search for the band edges over many further k-points): 11 s on 16 vCPUs (AMD EPYC).", "Together these used 10 vCPU-minutes."]}}